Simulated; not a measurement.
{"formula": "AgInTe2", "space_group": "I-42d", "property": "relaxed structure and ground state", "method": {"name": "vdW-DF3-opt2", "program": "VASP 6.6.1", "in_general": "The crystal is relaxed with density functional theory in VASP, a plane-wave PAW code, using vdW-DF3-opt2, a nonlocal van der Waals functional, with spin. DFT starts from a learned potential's guess (PET-MAD or PET-OMat) where that lies near the starting structure, and from the starting structure too where the guess goes far. A few collinear magnetic orders are tried wherever a moment survives, and the relaxation keeps the starting symmetry unless such an order lowers it. All this is at 0 K, for perfectly ordered crystals, without zero-point energy, spin–orbit coupling or a Hubbard U. VASP gives the energies, forces and stresses, and our own optimiser moves the atoms and the cell, with the stress corrected for the finite cutoff."}, "values": {"volume_Å3_per_atom": 33.93, "density_g_per_cm3": 5.85, "formation_energy_eV_per_atom": -0.204, "band_gap_eV": 0.0, "magnetic_order": "none"}, "structure": {"cell": {"a": 6.494, "c": 12.87}, "sites": [["Ag", "4a", 0, 0, 0], ["In", "4b", 0, 0, 0.5], ["Te", "8d", 0.2422, 0.25, 0.125]], "relaxed_in": "vdW-DF3-opt2", "starting_structure": "a measured one from the Crystallography Open Database", "before_relaxation": {"space_group": "I-42d", "cell": {"a": 6.467, "c": 12.633}, "sites": [["Ag", "4a", 0, 0, 0], ["In", "4b", 0, 0, 0.5], ["Te", "8d", 0.2618, 0.25, 0.125]]}}, "measured": ["Measured at an unlisted temperature: a = 6.467 Å and c = 12.633 Å (Kasiviswanathan et al., Journal of Materials Science Letters, 1986; COD 1509412). The relaxed volume is 2.7% larger. In the measured cell, the relaxed fractional coordinates put every atom within 0.13 Å of its measured place."], "notes_on_the_results": {"notes": ["Relaxed AgInTe₂: space group I-42d, 8 atoms in the primitive cell, 33.93 Å³ per atom, 5.85 g/cm³", "Neighbours: Ag has 4 Te at 2.77 Å [AgTe₄ tetrahedron]. In has 4 Te at 2.83 Å [InTe₄ tetrahedron]. Te has 2 Ag at 2.77 Å and 2 In at 2.83 Å.", "Formation energy: −0.204 eV per atom, from fcc Ag (space group Fm-3m), tetragonal In (space group I4/mmm) and trigonal Te (space group P3_121).", "Magnetism: no moments. No lower state came from starting with parallel spins.", "Band gap (vdW-DF3-opt2): none, or under 0.05 eV, as the valence and conduction bands touch or nearly do. They are at most 0.01 eV apart, and the search goes no further. The density of states at the Fermi level, averaged over about 0.1 eV, is under 0.02 per eV per atom."]}, "run_times": {"this_calculation": ["VASP, vdW-DF3-opt2 single point, 4 runs (8 atoms): from 33 s (16 k-points, spin-polarised, light settings) to 2.0 min (200 k-points) on 16 vCPUs (Intel Xeon), summing to 4.6 min.", "The learned potential PET-OMat, finite-difference Hessian to precondition DFT's relaxation (8 atoms): 12 s on 4 vCPUs (Intel Xeon).", "VASP, vdW-DF3-opt2 relaxation (8 atoms, 75 k-points, 3 steps): 8.8 min on 16 vCPUs (AMD EPYC).", "VASP, vdW-DF3-opt2 single point with band energies (8 atoms, 200 k-points, bands at 225 k-points): 6.6 min on 16 vCPUs (Intel Xeon).", "Together these used 5.3 vCPU-hours."]}}